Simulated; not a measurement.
{"formula": "K2OsO2Cl4", "space_group": "I4/mmm", "property": "effective masses", "method": {"name": "r²SCAN without spin–orbit coupling or phonons, as the bare bands' conductivity masses, averaged over each edge's carriers at 300 K", "program": "The DFT code and BoltzTraP2 26.3.1"}, "notes": ["A carrier's mass is the harmonic mean over directions.", "The distance to the next band is the least at one k-point, among the states within 0.1 eV of the edge.", "Spin–orbit coupling on its heavy atoms can change the masses markedly.", "Values are capped at 50 mₑ. A heavier mass is only rough, and the interpolation's noise can make it far too light.", "Coordinates of k are in the reciprocal axes of the conventional cell.", "The remaining notes are on the crystal's structure and ground state.", "The gap in r²SCAN is typically 20 to 30% too narrow, by our tests."], "caution": "Some of these results are doubtful; see the notes after them.", "values": {"electron_mass_mₑ": 9.6, "electron_masses_by_direction_mₑ": {"in the ab plane": 10, "along c": 8.1}, "electron_density_of_states_mass_mₑ": 16, "effective_density_of_conduction_states_at_300_K_per_cm3": 1.6e+21, "conduction_bottom_at": "zone-boundary point k = (0.5, 0.5, 0)", "distance_to_the_next_conduction_band_eV": 0.0, "hole_mass_mₑ": 2.3, "hole_masses_by_direction_mₑ": {"in the ab plane": 1.6, "along c": "over 50"}, "hole_density_of_states_mass_mₑ": 6.0, "effective_density_of_valence_states_at_300_K_per_cm3": 3.7e+20, "valence_top_at": "zone-boundary point k = (0.5, 0.5, 0)", "distance_to_the_next_valence_band_eV": 1.31}, "structure": {"cell": {"a": 7.043, "c": 8.599}, "sites": [["K", "4d", 0, 0.5, 0.25], ["Os", "2a", 0, 0, 0], ["O", "4e", 0, 0, 0.2016], ["Cl", "8h", 0.2411, 0.2411, 0]], "relaxed_in": "r²SCAN", "starting_structure": "a measured one from the Crystallography Open Database"}, "ground_state": {"method": "r²SCAN", "program": "dft", "energy_above_hull_meV_per_atom": 14, "magnetic_order": "none"}, "notes_on_the_results": {"notes": ["Holes, whose edge lies at the zone-boundary point k = (0.5, 0.5, 0): 1.55 mₑ in the ab plane and 1600 along c, with a harmonic mean of 2.33. Their density-of-states mass, with all bands and valleys, is 6.03 mₑ. At the edge's own wavevector, the next band lies 1.50 eV lower. Among the states within 0.1 eV of the edge, that vertical distance falls to about 1.31 eV.", "With spin–orbit coupling the conduction bottom is at Γ, so the electrons' masses may differ from these."], "on_the_method": {"known_error": "We have no test on bands as narrow as its electrons', whose masses depend strongly on the functional, and whose real carriers often hop as small polarons."}}, "run_times": {"this_property": ["r²SCAN single point with band energies, 3 runs (9 atoms, 75 k-points): from 5 s (bands at 1 k-point) to 17 s (bands at 88 k-points) on 4 vCPUs (AMD EPYC), summing to 33 s.", "r²SCAN single point with band energies, 3 runs (9 atoms, 75 k-points): from 14 s (bands at 190 k-points) to 14 s (bands at 320 k-points) on 16 vCPUs (AMD EPYC), summing to 42 s.", "BoltzTraP2, band interpolation and Boltzmann transport (9 atoms, 4 bands, 290 irreducible k-points): 6 s on 4 vCPUs (Intel Xeon).", "Together these used 14 vCPU-minutes."]}}